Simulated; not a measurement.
{"formula": "Y6MoO12", "space_group": "R-3", "property": "a calculation that gave no result", "of": {"calculation": "a search for hops in a learned potential", "settings": {"ion": "Y", "by": "interstitial"}}, "method": {"name": "a search for hops in a learned potential, for the crystal as relaxed in r²SCAN", "program": "UPET 0.3.1, and the DFT code"}, "notes": ["The remaining notes are on the crystal's structure and ground state.", "The gap in r²SCAN is typically 20 to 30% too narrow, by our tests."], "structure": {"cell": {"a": 9.75, "c": 9.326}, "sites": [["Y", "18f", 0.0424, 0.2551, 0.6439], ["Mo", "3a", 0, 0, 0], ["O", "18f", 0.032, 0.2235, 0.4003], ["O", "18f", 0.0382, 0.1828, 0.888]], "relaxed_in": "r²SCAN", "starting_structure": "a calculated one from the Materials Cloud three-dimensional crystals database, as copied in the data set Massive Atomic Diversity"}, "ground_state": {"method": "r²SCAN", "program": "dft", "energy_above_hull_meV_per_atom": 0, "magnetic_order": "none"}, "notes_on_the_results": {"notes": ["No barrier is given for interstitial Y, since the search in the learned potential failed to reach the saddle of a hop that may decide the barrier, and a second search, in PET-OMat, gave no sound path either. So DFT had no sound path to calculate. The search ran in the learned potential PET-MAD, in a supercell of 57 atoms that repeats every 9.3 Å, with the crystal's lattice held. The interstitial and its saddles were then relaxed again in a cell of 171 atoms (13.5 Å), whose energies are given. The potential has no notion of charge. The interstitial can rest in several forms. Form A is at (0.00, 0.00, 0.23), with 6 O at 2.20 to 2.29 Å and 1 Mo at 2.67 Å. Form B, which is 0.51 eV higher, is at (0.00, 0.00, 0.50), with 6 O at 2.18 Å and 6 Y at 3.00 Å. Form C, which is 1.46 eV higher, is at (0.45, 0.15, 0.49), with 5 O at 2.10 to 2.40 Å, 2 more O at 2.49 to 2.54 Å and 1 Mo at 2.75 Å. Energies are counted from the interstitial's lowest form. The interstitial's lowest hops are one from form A to form B, of 2.48 Å along c, with its saddle at 1.21 eV (2.29 in the smaller cell); one from form C to form C, in which 2 atoms move together, by 2.83 and 2.61 Å, at 1.58 eV (3.03 in the smaller cell); one from form C to form C, of 3.59 Å, at 1.68 eV (3.05 in the smaller cell); one from form A to form A, in which 2 atoms move together, by 4.08 and 2.57 Å, at 2.07 eV (2.68 in the smaller cell); one from form A to form C, in which 2 atoms move together, by 2.61 and 2.57 Å, at 2.07 eV (2.71 in the smaller cell). Of 40 candidate hops, 14 were followed to a saddle. As the potential relaxes them, without DFT, the hops that it followed to a saddle cross the crystal in all three directions at 1.68 eV, which fails a check and may be far off. That figure doesn't count as a value. Halfway along, and roughly relaxed by the potential in the smaller cell, one hop whose saddle wasn't reached lies at 2.13 eV. The search broke down there, so that is no result. Its band had its highest image at 34.29 eV when given up, which is no result either. The search was then repeated with PET-OMat as the potential. As the potential relaxes them, without DFT, the hops that it followed to a saddle cross the crystal in all three directions at 1.11 eV, which fails a check and may be far off. That figure doesn't count as a value. Halfway along, and roughly relaxed by the potential in the smaller cell, one hop whose saddle wasn't reached lies at 0.01 eV (though its saddle is probably over 0.05). The search broke down there, so that is no result. Its band had its highest image at 29.65 eV when given up, which is no result either. Every barrier, place, length and energy here, but the perfect crystal's, comes from structures that the learned potential relaxed and DFT didn't. Fixed settings of the search for hops, unless a run says otherwise: BFGS relaxes the defect's forms to 0.015 eV/Å or for 150 steps, whichever comes first. A band starts with 5 to 9 images between its ends, and has springs of 1 eV/Å² and the improved tangent. FIRE moves it to 0.3 eV/Å or for 25 steps, and then, with its top image climbing and looser limits for the others, to 0.04 eV/Å or for 80 steps. A band that passes a resting place is split there. A top image that hasn't settled is then moved on its own, by BFGS. A hop is given up if its ends relax to other places, if over 0.12 eV/Å is left on its top image, or if an atom jumps over 2.2 Å between images. In a larger cell BFGS relaxes each form and saddle to 0.01 eV/Å or for 110 steps, with a saddle kept from moving along its band. Any band still running 120 minutes into the search is stopped, and so is any relaxation at 180 minutes. Within one search, any second potential only recalculates the energies, with no atom moved, and its figures aren't given here."]}, "run_times": {"this_calculation": ["The learned potential PET-MAD, relaxations and nudged elastic bands for an interstitial's hops (58 atoms, at least 14 paths, minima and saddles relaxed again with 172 atoms): 69 min on 16 vCPUs (AMD EPYC).", "The learned potential PET-OMat, relaxations and nudged elastic bands for an interstitial's hops (58 atoms, at least 15 paths, minima and saddles relaxed again with 172 atoms): 93 min on 16 vCPUs (AMD EPYC).", "Together these used 43 vCPU-hours."]}}